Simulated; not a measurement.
{"formula": "Y6BiAs4", "space_group": "Cmcm", "property": "plasma frequency and Fermi velocity", "method": {"name": "r²SCAN+rVV10", "program": "The DFT code and BoltzTraP2 26.3.1", "known_error": "In our tests on 28 metals, its plasma frequencies missed the measured ones by 13% in the median and were mostly too high, most of all in the magnets Fe and FeSn, at 1.7 and 2.6 times the measured."}, "notes": ["BoltzTraP2 interpolated the bands from 220 irreducible k-points. The sums over the Fermi surface are at 300 K, without spin–orbit coupling. The plasma frequency is Drude's, unscreened. All electrons are taken to have one mean free path λ, which isn't calculated. Correlations that make electrons heavier are left out."], "values": {"plasma_frequency_eV": 2.03, "rms_fermi_velocity_1e5_m_per_s": 3.58, "resistivity_times_mean_free_path_1e-16_ohm_m2": 46.4, "lowest_plasma_frequency_eV": 1.18, "highest_plasma_frequency_eV": 2.43, "resistivity_times_mean_free_path_along_best_axis_1e-16_ohm_m2": 33.4, "resistivity_times_mean_free_path_along_worst_axis_1e-16_ohm_m2": 107}, "structure": {"cell": {"a": 4.15, "b": 13.471, "c": 20.799}, "sites": [["Y", "4a", 0, 0, 0], ["Y", "4c", 0, 0.1626, 0.25], ["Y", "8f", 0, 0.2723, 0.5815], ["Y", "8f", 0, 0.4617, 0.1611], ["Bi", "4c", 0, 0.8367, 0.25], ["As", "8f", 0, 0.0936, 0.1239], ["As", "8f", 0, 0.3633, 0.0428]], "relaxed_in": "r²SCAN+rVV10", "starting_structure": "a calculated one from the Alexandria database"}, "ground_state": {"method": "r²SCAN+rVV10", "program": "dft", "energy_above_hull_meV_per_atom": 0, "magnetic_order": "none"}, "notes_on_the_results": {"notes": ["The plasma frequency is 2.43 eV along a, 2.26 along b and 1.18 along c, with a root mean square of 2.03. On their own k-mesh, these sums have 0.33 states per eV and atom at the Fermi level.", "The resistivity times λ is 33.4 × 10⁻¹⁶ Ω m² along a, 39.5 along b and 107 along c, with a harmonic mean of 46.4."]}, "run_times": {"this_property": ["r²SCAN+rVV10 single point with band energies, 5 runs (22 atoms, 80 k-points): from 36 s (bands at 44 k-points) to 2.8 min (bands at 320 k-points) on 16 vCPUs, summing to 6.9 min.", "BoltzTraP2, band interpolation and Boltzmann transport, 3 runs (22 atoms, 8 bands): from 3 s (90 irreducible k-points) to 4 s (220 irreducible k-points) on 4 vCPUs (AMD EPYC), summing to 11 s.", "Together these used 1.9 vCPU-hours."]}}